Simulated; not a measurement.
{"formula": "CaV4O10", "space_group": "Pmm2", "property": "piezoelectric response", "method": {"name": "r²SCAN+U (U = 1 eV on V), from the Berry phases and stresses of strained cells, the Born charges and the vibrations at Γ, at 0 K, with those charges from Berry phases, and with the electronic permittivity in HSE06, in its magnetic order and averaged over that order's domains", "program": "dft", "known_error": "In our tests of r²SCAN on three crystals like wurtzite, d₃₃ was 2 to 20% from the measured one, and a soft crystal's coefficients, or those whose electrons' and atoms' parts largely cancel, can be much further off; none of those tests was on a magnet."}, "notes": ["Perturbation theory here doesn't take r²SCAN with spin, so the electronic permittivity, on which k² and g rest in part, is HSE06's. In our tests HSE06's electronic permittivity was 5% below the measured one in MnO, and 7 to 25% below PBEsol+U's in four oxides.", "The coefficients are the independent ones of one structural domain, in Voigt's notation, with x along a and y in the plane of a and b. e is for a held strain, and d for a free crystal. Both change sign in the inverted crystal.", "The remaining notes are on the crystal's structure and ground state.", "r²SCAN+U can choose the wrong magnetic order, or give one to a crystal that really has none.", "A U can give moments to a compound with one d electron that really has none, as it does the metal SrVO₃, and VO₂, whose ions really pair.", "With a U, an order of the d orbitals can distort a crystal far more than it really does."], "caution": "The crystal's structure or ground state is in some doubt; see the notes after the results.", "values": {"largest_longitudinal_e_C_per_m2": 0.12, "largest_longitudinal_d_pC_per_N": 3.0, "largest_shear_d_pC_per_N": 7.7, "size_of_hydrostatic_d_pC_per_N": 2.5, "largest_longitudinal_g_mV_m_per_N": 54.4, "largest_thickness_coupling_k2_percent": 0.6, "largest_shear_thickness_coupling_k2_percent": 1.0, "largest_clamped_film_e31f_C_per_m2": 0.2, "largest_harvesting_figure_GPa": 0.43, "e_C_per_m2": {"e15": 0.05, "e24": -0.16, "e31": 0.1, "e32": -0.05, "e33": 0.12}, "d_pC_per_N": {"d15": 1.6, "d24": -7.7, "d31": 0.6, "d32": -1.1, "d33": 3.0}, "elastic_constants_GPa": {"C11": 201, "C12": 96.4, "C13": 31.5, "C22": 172, "C23": 26.9, "C33": 43.2, "C44": 20.7, "C55": 31.9, "C66": 63.6}}, "structure": {"cell": {"a": 3.578, "b": 11.288, "c": 4.811}, "sites": [["Ca", "1a", 0, 0, 0], ["V", "2g", 0, 0.3491, 0.2209], ["V", "2h", 0.5, 0.1553, 0.4619], ["O", "1b", 0, 0.5, 0.3258], ["O", "1c", 0.5, 0, 0.31], ["O", "2g", 0, 0.1768, 0.3202], ["O", "2g", 0, 0.35, 0.8939], ["O", "2h", 0.5, 0.1276, 0.798], ["O", "2h", 0.5, 0.3217, 0.3333]], "relaxed_in": "r²SCAN+U (U = 1 eV on V)", "starting_structure": "a calculated one from the Alexandria database"}, "ground_state": {"method": "r²SCAN+U", "program": "dft", "energy_above_hull_meV_per_atom": 39, "magnetic_order": "antiferromagnetic"}, "notes_on_the_results": {"notes": ["The longitudinal e is largest in size along (x, y, z) = (0.00, 0.86, 0.50), at −0.12 C/m². Of that, −0.09 comes from the electrons with the atoms held, and −0.03 from the atoms' shifts.", "A plate's most nearly longitudinal thickness vibration has a coupling k² of up to 0.6%, with the plate's normal along c. Along it, the static permittivity with the cell held is 6.2, and the stiffness against stretching is 43 GPa. A shear thickness vibration's k² is up to 1.0%, with the normal along b. Its motion is along (x, y, z) = (0.00, 0.00, 1.00), with an e of 0.16 C/m² in size and a stiffness at zero field of 20.7 GPa. The static permittivity along that normal is 14.4.", "In a film that its substrate holds in the plane, the transverse coefficient e₃₁,f, which is the charge on its faces for a stretch in the plane, is up to 0.20 C/m² in size, with the film's normal along (x, y, z) = (0.00, 0.74, 0.67). With that normal, e₃₁,f is +0.20 C/m² for a stretch along (x, y, z) = (0.00, −0.67, 0.74), against +0.14 for one across that. Of the +0.20, +0.05 comes from the electrons with the atoms held, and +0.15 from the atoms' shifts, to which the vibration at 935 cm⁻¹ (76% O and 24% V, by kinetic energy) gives +0.28. The harvesting figure e₃₁,f²/ε is up to 0.43 GPa, with the normal along (x, y, z) = (0.00, 0.69, 0.73), where the film's relative permittivity is 10.1.", "In size, the largest longitudinal d is 3.0 pC/N, along c. The largest voltage coefficient g of a plate with electrodes on its faces, which is d over the free crystal's permittivity, both along its normal, is 54.4 mV m/N, along c. The largest shear coefficient of any cut is 7.7 pC/N in size, with the field along b, and the shear in a plane that contains the field. The hydrostatic coefficient, which is the polarisation that an equal pressure on all sides gives, is 2.5 pC/N in size. For a field along the polar axis, in whichever sense gives the larger result, the least of the three principal strain coefficients is −1.1 pC/N.", "A comparison in PBEsol, with a U of 2.4 eV on V, on the crystal relaxed again, gave no result. One of its runs stopped before its end. That relaxation, and any run in PBEsol with phonons or Berry phases, count in this record's times, but not in its values.", "The remaining notes are on the crystal's structure and ground state.", "The crystal's relaxation began in space group Amm2 with 15 atoms in the primitive cell, and didn't keep that symmetry.", "Learned potentials relaxed some other structures of this formula and put them higher, and DFT didn't calculate them, so one may still be lower."]}, "run_times": {"this_property": ["r²SCAN+U finite-difference Γ-point phonons with their ground state (30 atoms, 96 k-points, spin-polarised): 97 min on 16 vCPUs (Intel Xeon).", "r²SCAN+U single point with Berry-phase polarisation, 58 runs (30 atoms, spin-polarised): from 92 s (196 k-points) to 6.4 min (256 k-points) on 16 vCPUs, summing to 2.9 h.", "HSE06 single point (30 atoms, 18 k-points, spin-polarised): 20 min on 16 vCPUs (AMD EPYC).", "HSE06 DFPT permittivity and Born charges with their ground state (30 atoms, 18 k-points, further k-points of its own for the field's response, spin-polarised): 13 min on 32 vCPUs (AMD EPYC).", "PBEsol+U single point, 2 runs (30 atoms, 24 k-points, spin-polarised): 28 to 41 s each on 4 vCPUs (AMD EPYC).", "PBEsol+U single point (30 atoms, 96 k-points, spin-polarised): 38 s on 16 vCPUs (AMD EPYC).", "PBEsol+U search for the lowest filling of the orbitals (30 atoms, 8 k-points, spin-polarised, light settings): 25 s on 4 vCPUs (AMD EPYC).", "PBEsol+U relaxation, 2 runs (30 atoms, spin-polarised): 42 s (108 k-points, 2 steps) and 47 s (48 k-points, 7 steps) on 16 vCPUs (AMD EPYC).", "PBEsol+U single point with band energies, 2 runs (30 atoms, 108 k-points, spin-polarised): 44 s (bands at 41 k-points) and 95 s (bands at 124 k-points) on 16 vCPUs (AMD EPYC).", "PBEsol+U DFPT Γ-point phonons, permittivity and Born charges with their ground state, unfinished (30 atoms, 108 k-points, spin-polarised): 3.1 h on 16 vCPUs (Intel Xeon).", "Together these used 136 vCPU-hours."]}}